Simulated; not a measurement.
{"formula": "GaN", "crystal": "GaN", "space_group": "P6_3mc", "property": "how much a point defect lowers the lattice thermal conductivity", "of": {"defect": "Si between the atoms", "charge": 2, "unpaired_electrons": 0, "masses_amu": {"Si": 28.1}, "1e20_per_cm3_as_percent_of_the_atoms": 0.11}, "series": ["Defects between the atoms in GaN, at a charge of +2, as scatterers of heat", "Si between the atoms in GaN, at each charge, as a scatterer of heat", "Si between the atoms in different crystals, at a charge of +2, as a scatterer of heat"], "method": {"programs": "VASP 6.6.1 for the forces, phono3py 4.13 for three-phonon scattering and the Boltzmann equation, FourPhonon 1.3 for four-phonon scattering, and our own scripts for the sum over the three lowest branches, isotope scattering (by Tamura's formula), relaxations, force constants and T-matrix", "steps": ["The defect's spin and starting structure were taken from a separate search of ours in VASP, among several structures. ", "It was relaxed in r²SCAN in supercells of 72 and 192 sites, and from r²SCAN's structure in HSE06 and in PBEsol in 72, each at that method's own lattice constants, in a uniform background charge. Since one k-point can distort a defect in the small supercell, r²SCAN relaxed it there with 3 symmetric ones, and the force that one alone then leaves was taken out of the other two methods' relaxations. Its distances and stretching constants are given for the large supercell in r²SCAN, and for the small one in the other two.", "In each of those, force constants were calculated for the guest and its first neighbours, and for any far-moved or spin-bearing atoms and their neighbours, by moves of ±0.02 Å, with symmetry used for equivalent atoms. HSE06 and PBEsol take the change from the small supercell to the large one from r²SCAN. Further out, to about 9 Å, the change in the force constants comes from the defect's strain and the pure crystal's third-order constants.", "Each phonon's rate of scattering is the T-matrix's, which holds to all orders for one defect in an endless crystal (after Mingo and others, 2010). It's averaged over the defect's orientations, multiplied by the concentration, and added to the phonon's other rates. A rate that is given for a frequency is a weighted mean over the phonons within about 12% of it, each scaled to it as the fourth power (or within about 20% and as the square, for the pure crystal's). So near a sharp resonance it can be far from the rate at that very frequency. Mass and bonds interfere, so their separate parts don't add up to the whole. A resonance here is a frequency at which one scattering channel's phase shift rises through an odd multiple of π/2, where that channel scatters as strongly as it can. It may be sharp or very broad, and is counted only if the shift goes on by at least 0.1π before it falls back. The shifts are found with the crystal's spectrum smoothed over about 0.2% of its highest frequency, so a resonance that needs a sharper feature of that spectrum, such as a flat band's edge, isn't counted. In 200 tests on coarser grids of frequencies and wavevectors, 96% gave the same result within 3%. In the others the lowest resonance moved by up to 60%, or was found on only one grid.", "The pure crystal was relaxed in each method, at 0 K and with no thermal expansion. HSE06's was relaxed in r²SCAN with the hybrid's change in the forces and stress added, as found in a supercell of 72 atoms.", "Its harmonic force constants come from moving each atom by ±0.02 Å, in r²SCAN in a supercell of 192 atoms. HSE06's and PBEsol's are those, plus the method's own difference from r²SCAN in 72 atoms. Each supercell has one k-point, away from Γ, and a cutoff of 420 eV. The dipoles' long-range part has VASP's Born charges in PBEsol, and the electronic permittivity in r²SCAN from our DFT code. It's multiplied by 1.05 in HSE06 and 0.91 in PBEsol, as fitted to their distant force constants.", "Its third- and fourth-order constants were fitted to the forces in small, randomly shaken supercells, in r²SCAN and in PBEsol. HSE06 has no fit of its own. It takes r²SCAN's, with the third order multiplied by 0.99, the ratio of the two methods' cubic forces in one shaken supercell.", "The conductivity is the lattice's alone, with three-phonon, four-phonon and natural isotope scattering, and is a mean over directions unless one is named. Relaxation times were summed over a mesh of 10,935 wavevectors, except in the three lowest branches, which our own script summed over 6,000 distinct ones that crowd towards Γ. There the three- and four-phonon rates are interpolated, with the three-phonon ones near Γ calculated on meshes two and four times as fine. For longer waves than were calculated, both are taken to fall as the square of the frequency. What the full solution of the Boltzmann equation adds to the relaxation times' result was taken from a mesh of 2,025 wavevectors, and the tunnelling between branches was added."], "known_error": "This method missed our pass mark against measurements at 300 K. For 11 impurities that give few free carriers, r²SCAN's added thermal resistivity is typically off by a factor of 1.6, either way, where the mark was 1.5. The worst three are off by 2.5 to 3, and the conductivity itself typically by 22%. Of 21 pairs of their samples that differ clearly, 15 are in the right order. A twelfth impurity gave no result. No interstitial is in that check. It's much worse for dopants that give free carriers. For five in Si, 3C-SiC and GaN, the measured added resistivity is typically four times r²SCAN's, and can be far more, probably because the carriers' own scattering is left out. So these values aren't those of a crystal with that many free carriers. The change in the force constants is cut off beyond the nearest atoms, in every method alike. Against r²SCAN's own forces for a frozen sound wave, on ten dopants, that put the bonds' part of the scattering off by about 10% in the middle of the acoustic band, and by a typical factor of 1.5 (2.7 at worst) at the lowest frequencies tested, either way. Against published calculations of 12 defects, r²SCAN's added resistivity is within 40% for nine. For three shallow dopants it's about two to four times smaller than theirs, which we haven't explained."}, "structure": {"host": {"sites_in_r²SCAN": [["Ga", "2b", 0.3333, 0.6667, 0.0], ["N", "2b", 0.3333, 0.6667, 0.3768]], "starting_structure": "a calculated one from the Materials Project"}, "the_guest's_place_in_r²SCAN_as_fractions_of_the_cell": [0.691, 0.308, 0.412], "nearby_atoms_in_r²SCAN_in_Å_from_the_guest_with_x_along_a_and_y_in_the_plane_of_a_and_b": [["Si", 0.0, 0.0, 0.0], ["N", -1.52, 0.88, -0.19], ["N", -0.14, -1.74, -0.4], ["N", 1.43, 0.99, -0.4], ["Ga", 1.04, -0.6, 1.86], ["N", -0.1, 0.06, -2.84], ["Ga", -1.69, 0.98, -2.22], ["Ga", -0.13, -1.82, -2.34], ["Ga", 1.52, 1.03, -2.34], ["Ga", 1.47, -2.73, 0.33], ["Ga", 3.1, 0.1, 0.32], ["Ga", 1.47, 2.82, 0.42], ["Ga", -1.71, -2.68, 0.42], ["N", -0.09, 0.05, 3.22], ["Ga", -3.25, 0.04, 0.46], ["Ga", -1.66, 2.8, 0.46]]}, "notes": {"on all the methods": ["These values are for this defect alone, spread at random, with no clusters or precipitates. The higher concentrations may be far more than the crystal can dissolve.", "A charged defect comes with free carriers or with other defects that balance its charge, and their own scattering is left out, as is any heat that carriers conduct. For a shallow dopant, the free carriers can scatter more than the dopant does.", "The charge's pull on the ions is included only within the supercell. In 16 tests in r²SCAN, carrying it on to 11 Å by Coulomb's law typically raised the added resistivity by about 10% (from −4 to +21%), so it's probably a little low here, unless other charges screen that pull. The rates at the lowest frequencies typically rose by half, and at most nearly threefold, while some others fell. In 56 more tests it moved the lowest resonance by over 10% in about a tenth, and at most by a factor of two.", "Spin–orbit coupling is left out.", "In r²SCAN, the added resistivity at 1e20 per cm³ changes by 1.9% without the finest mesh of wavevectors, by relaxation times.", "The pure crystal's own force constants and scattering rates were calculated once beforehand, in 599 core-hours, which the runs below leave out.", "VASP prints its BRMIX warning once in a charged cell's first, rough run, since that starts from neutral atoms' density. That one is harmless."], "on r²SCAN": ["So only the large supercell's force constants are used."]}, "run_times": ["r²SCAN relaxation in VASP, 9 runs (73 to 193 atoms): 839 to 4,710 s each on 32 vCPUs (AMD EPYC, Intel Xeon).", "r²SCAN relaxation in VASP (73 atoms): 137 s on 16 vCPUs (AMD EPYC).", "r²SCAN force constants in VASP, 5 runs (73 atoms): 1,102 to 2,383 s each on 16 vCPUs (AMD EPYC).", "the change in the force constants, and the supercell's stability, 8 runs: 1 to 3 s each on 4 vCPUs (AMD EPYC, Intel Xeon).", "r²SCAN force constants in VASP, 13 runs (193 atoms): 2,350 to 6,568 s each on 32 vCPUs (AMD EPYC, Intel Xeon).", "the T-matrix, and the Boltzmann equation in phono3py: 227 s on 16 vCPUs (AMD EPYC).", "the scattering's phase shifts, for any resonances: 63 s on 16 vCPUs (AMD EPYC).", "HSE06 relaxation in VASP, 2 runs (73 atoms): 417 to 1,543 s each on 32 vCPUs (AMD EPYC).", "HSE06 force constants in VASP, 15 runs (73 atoms): 1,121 to 2,816 s each on 32 vCPUs (AMD EPYC, Intel Xeon).", "PBEsol relaxation in VASP (73 atoms): 593 s on 16 vCPUs (AMD EPYC).", "PBEsol force constants in VASP, 2 runs (73 atoms): 1,172 to 3,451 s each on 16 vCPUs (AMD EPYC, Intel Xeon)."]}